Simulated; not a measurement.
{"formula": "V5Mn4Fe", "space_group": "P4/mmm", "property": "relaxed structure and formation energy", "method": {"name": "r²SCAN", "program": "dft", "known_error": "On magnetic metals in our tests, it missed measured formation enthalpies by 0.08 eV per atom and volumes by 2% on average. Its competing phases and elements may have used any of our builds. Put on one zero, their energies agreed within 0.13 meV per atom in nine of ten, but about one magnetic run in fifty ended in another state."}, "notes": ["A learned potential took the relaxation's first steps, and DFT finished it. No distortion of lower symmetry was looked for, except any that an order of spins or orbitals brings, so the crystal may be unstable against one.", "The hull is built from a list of measured and predicted phases of these elements, in the same method. Most of those were relaxed by a learned potential and then loosely by DFT, which in a few left the potential's cell as it was.", "In our tests the cohesive energies of 22 transition metals missed by 0.4 eV per atom on average, and a compound carries its elements' errors in proportion.", "The states at the Fermi level are averaged over about 0.1 eV.", "A label such as V1 counts that element's sites, in the structure's order.", "The formation energy is relative to bcc V, antiferromagnetic δ-Mn (lower in r²SCAN than its usual form) and ferromagnetic bcc Fe.", "Our list of phases has no other structure of this formula, so none was compared.", "r²SCAN puts the magnetic metals Cr, Fe and Co too low in energy beside many of their compounds, so one that has been made can seem unstable, most of all where that element is among its competing phases. In our tests, the formation energies of CoSb, Co₂P, Zr₂Co, HfCo₂, FeGe, FeSi and Cr₃Si lay about 0.1 to 0.2 eV per atom above measured ones, but those of Pt's alloys with Cr or Fe (CrPt₃, FePt, FePt₃ and Fe₃Pt) lay about as far below.", "r²SCAN can give a metal moments that are too large, or that the real one lacks, and can choose the wrong order.", "r²SCAN's large moments on V made several metals' volumes over 5% too large in our tests."], "structure": {"cell": {"a": 2.973, "c": 14.997}, "sites": [["V", "1a", 0, 0, 0], ["V", "2g", 0, 0, 0.2003], ["V", "2g", 0, 0, 0.4017], ["Mn", "2h", 0.5, 0.5, 0.0998], ["Mn", "2h", 0.5, 0.5, 0.2993], ["Fe", "1d", 0.5, 0.5, 0.5]], "relaxed_in": "r²SCAN", "before_relaxation": {"source": "a calculated one from the Open Quantum Materials Database", "space_group": "P4/mmm", "cell": {"a": 2.857, "c": 14.249}, "sites": [["V", "1a", 0, 0, 0], ["V", "2g", 0, 0, 0.1997], ["V", "2g", 0, 0, 0.3988], ["Mn", "2h", 0.5, 0.5, 0.1003], ["Mn", "2h", 0.5, 0.5, 0.3012], ["Fe", "1d", 0.5, 0.5, 0.5]]}}, "values": {"formation_energy_eV_per_atom": -0.195, "energy_above_hull_meV_per_atom": 6, "cohesive_energy_eV_per_atom": 4.29, "band_gap_eV": 0.0, "states_at_fermi_level_per_eV_per_atom": 0.6, "unenhanced_sommerfeld_coefficient_mJ_per_K2_per_mol_of_atoms": 1.43, "density_g_per_cm3": 6.64, "volume_Å3_per_atom": 13.25, "magnetic_order": "ferrimagnetic", "kind_of_order_is_decided_in_this_method": true, "net_moment_μB_per_formula_unit": 1.68, "dimensions_of_bonding": 3, "is_polar": false, "nearest_neighbours_Å": {"V–Fe": 2.57, "V–Mn": 2.57}, "neighbours": {"V1": "8 Mn at 2.58 Å and 6 V (4 at 2.97 and 2 at 3.00 Å)", "V2": "8 Mn (4 at 2.57 and 4 at 2.59 Å) and 6 V (4 at 2.97, 1 at 3.00 and 1 at 3.02 Å)", "V3": "4 Fe at 2.57 Å, 4 Mn at 2.60 Å and 6 V (1 at 2.95, 4 at 2.97 and 1 at 3.02 Å)", "Mn1": "8 V (4 at 2.58 and 4 at 2.59 Å) and 6 Mn (4 at 2.97 and 2 at 2.99 Å)", "Mn2": "8 V (4 at 2.57 and 4 at 2.60 Å), 5 Mn (4 at 2.97 and 1 at 2.99 Å) and 1 Fe at 3.01 Å", "Fe": "8 V at 2.57 Å, 4 Fe at 2.97 Å and 2 Mn at 3.01 Å"}, "lowest_mixture_of_other_formulas": [{"formula": "VMn", "space_group": "Pm-3m", "share_of_atoms": 0.8, "formation_energy_eV_per_atom": -0.224, "structure_is_from": "the Materials Project"}, {"formula": "VFe2", "space_group": "I4/mmm", "share_of_atoms": 0.12, "formation_energy_eV_per_atom": -0.127, "structure_is_by_analogy": true}, {"formula": "V3Fe", "space_group": "P4/mmm", "share_of_atoms": 0.08, "formation_energy_eV_per_atom": -0.085, "structure_is_by_analogy": true}], "energy_above_that_mixture_meV_per_atom": 6}, "run_times": {"relaxation_and_ground_state": ["The learned potential PET-OMat, first guess at the structure, which DFT may not use (10 atoms): 10 s on 4 vCPUs (AMD EPYC).", "r²SCAN single point, 45 runs (10 atoms, spin-polarised): from 33 s (72 k-points) to 2.7 min (507 k-points, light settings) on 4 vCPUs (AMD EPYC), summing to 84 min.", "r²SCAN single point, 37 runs (10 atoms, 507 k-points, spin-polarised, light settings): 78 s to 3.1 min each on 16 vCPUs (AMD EPYC), summing to 78 min.", "r²SCAN relaxation, 2 runs (10 atoms, 324 k-points): 10 s (6 steps) and 27 s (spin-polarised, 8 steps) on 16 vCPUs (AMD EPYC).", "r²SCAN single point, 10 runs (10 atoms): from 12 s (507 k-points, light settings) to 46 s (507 k-points, spin-polarised, light settings) on 4 vCPUs (AMD EPYC), summing to 5.1 min.", "r²SCAN single point (20 atoms, 196 k-points, spin-polarised, light settings): 18 s on 16 vCPUs (AMD EPYC).", "r²SCAN single point, with its SCF unconverged, 37 runs (10 atoms, 507 k-points, spin-polarised, light settings): 3.0 to 7.4 min each on 4 vCPUs (AMD EPYC), summing to 3.6 h.", "r²SCAN relaxation, 2 runs (spin-polarised): 2.6 min (20 atoms, 243 k-points, 9 steps) and 4.4 min (10 atoms, 324 k-points, 8 steps) on 16 vCPUs (AMD EPYC).", "r²SCAN relaxation, with its SCF unconverged (10 atoms, 324 k-points, spin-polarised, 2 steps): 95 s on 16 vCPUs (AMD EPYC).", "r²SCAN single point with band energies (10 atoms, 676 k-points, bands at 169 k-points, spin-polarised): 22 s on 16 vCPUs (AMD EPYC).", "Together these used 44 vCPU-hours."]}}